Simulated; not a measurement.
{"formula": "Sc2MgZn5", "space_group": "Amm2", "property": "Bader charges", "method": {"name": "r²SCAN, with Bader's analysis of the density", "program": "our DFT code", "known_error": "In our tests on over 100 crystals, our DFT code's and VASP's mean charges of an element differed by 0.01 e in the median, and by about 0.3 e at most, in perchlorates, where our DFT code's match a calculation with all the electrons."}, "notes": ["Sites are numbered by element in the order of the structure's list, and are given only where an element's atoms differ by 0.05 e or more.", "A Bader charge is not an oxidation state: in a salt it's usually smaller, and in an alloy it also counts how the atoms share the space.", "Our own script averages the atoms' charges, and gives any maximum of the density on a bond between two like atoms of a non-metal or metalloid to those atoms.", "Electrons between the atoms, as in an electride, count as an atom's unless the density has a maximum there."], "caution": "The crystal's structure or ground state is in some doubt; see the notes after the results.", "values": {"mean_charges_e": {"Sc": 1.44, "Mg": 1.47, "Zn": -0.87}, "charges_of_unlike_sites_e": {"Zn1": -0.28, "Zn2": -0.94, "Zn3": -1.1}, "mean_basin_volumes_Å3": {"Sc": 12.2, "Mg": 6.4, "Zn": 20.9}}, "structure": {"cell": {"a": 4.386, "b": 6.405, "c": 9.649}, "sites": [["Sc", "2a", 0, 0, 0], ["Sc", "2b", 0.5, 0, 0.2673], ["Mg", "2a", 0, 0, 0.4722], ["Zn", "2b", 0.5, 0, 0.8055], ["Zn", "4d", 0, 0.2119, 0.7314], ["Zn", "4e", 0.5, 0.2156, 0.5436]], "relaxed_in": "r²SCAN", "starting_structure": "a calculated one from the Open Quantum Materials Database"}, "ground_state": {"method": "r²SCAN", "program": "our DFT code", "energy_above_hull_meV_per_atom": 63, "magnetic_order": "none"}, "notes_on_the_results": {"notes": ["The remaining notes are on the crystal's structure and ground state.", "The crystal's relaxation moved far from the starting structure."]}, "run_times": {"this_property": ["Our DFT code, r²SCAN single point with Bader charges (8 atoms, 648 k-points): 44 s on 4 vCPUs (AMD EPYC)."]}}